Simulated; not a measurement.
{"material": "amorphous W₅₈Co₂₇Ta₁₅", "nominal_atomic_percent": {"Co": 27.0, "Ta": 15.0, "W": 58.0}, "how_its_cells_were_made": "The learned potential PET-OMat-S 1.0 cooled 6 melts of about 100 atoms (starting temperature 2700 to 3000 K) at 21 to 71 K/ps, with its pressure corrected to DFT's, to 45% of their starting temperature, and then to 300 K in a few ps. VASP, in r²SCAN at one k-point, with collinear spin from a ferromagnetic start, then relaxed each glass's atoms and volume at 0 K. So fast a quench leaves more disorder than a real glass has, and the composition may really crystallise or unmix.", "cell": "Number 3 of 6. One cell's values scatter about the glass's.", "atoms_in_the_cell": {"Co": 27, "Ta": 15, "W": 58}, "structure": {"method": "A learned potential's quench, relaxed in r²SCAN by VASP.", "cubic_cell_side_angstrom": 11.455, "positions_angstrom": {"Co": [[2.13, 9.78, 5.63], [3.79, 8.92, 3.68], [8.38, 4.36, 8.02], [7.12, 5.11, 0.16], [2.38, 2.34, 8.47], [10.76, 9.02, 9.01], [10.25, 7.27, 5.61], [6.34, 3.77, 6.95], [0.21, 3.82, 9.19], [3.37, 1.69, 1.32], [9.97, 5.1, 4.5], [4.65, 7.89, 9.84], [6.17, 8.8, 5.51], [2.96, 0.99, 4.09], [4.79, 5.27, 10.5], [8.14, 8.15, 4.2], [9.44, 5.51, 1.09], [0.6, 0.52, 5.04], [8.19, 9.4, 9.41], [0.58, 5.49, 5.38], [10.72, 2.62, 4.7], [5.23, 1.28, 8.35], [5.41, 6.13, 6.42], [2.35, 4.61, 9.94], [2.32, 8.64, 1.66], [3.26, 9.48, 11.07], [8.89, 9.51, 2.3]], "Ta": [[7.82, 6.26, 5.88], [0.48, 6.43, 9.58], [5.85, 4.15, 4.49], [0.94, 7.38, 6.92], [7.82, 10.78, 4.42], [3.24, 0.21, 10.01], [9.95, 10.47, 11.31], [3.15, 5.44, 5.32], [5.6, 10.15, 9.95], [9.15, 7.22, 8.42], [0.1, 10.34, 6.93], [11.35, 1.95, 7.34], [1.23, 7.69, 4.07], [9.22, 5.13, 10.19], [10.47, 4.97, 7.2]], "W": [[7.87, 0.46, 1.62], [0.86, 8.91, 10.96], [3.51, 3.35, 3.31], [4.85, 8.24, 1.11], [6.14, 9.62, 2.88], [8.83, 9.14, 6.59], [11.3, 9.16, 1.93], [6.5, 5.67, 8.71], [6.58, 1.53, 5.69], [6.7, 3.21, 9.87], [1.6, 2.88, 5.28], [5.43, 1.12, 3.27], [0.05, 4.18, 0.27], [7.84, 4.93, 2.91], [2.85, 6.9, 11.17], [2.82, 4.34, 0.97], [8.39, 3.02, 0.56], [7.32, 9.67, 0.41], [10.03, 7.04, 3.0], [10.19, 3.51, 2.52], [1.13, 2.06, 2.45], [2.19, 9.07, 8.71], [2.49, 0.42, 7.0], [1.28, 11.24, 0.83], [4.39, 9.99, 7.57], [3.94, 10.8, 1.66], [8.07, 2.17, 3.49], [5.72, 6.97, 3.88], [3.2, 6.53, 2.72], [4.12, 2.86, 10.52], [9.61, 11.25, 8.48], [4.07, 2.39, 5.94], [8.59, 3.5, 5.6], [9.79, 2.44, 9.67], [6.43, 8.15, 7.87], [1.71, 4.55, 7.45], [6.98, 10.87, 7.41], [10.34, 0.33, 2.86], [7.76, 0.56, 10.13], [0.62, 6.59, 1.23], [5.83, 3.1, 1.64], [4.28, 4.1, 8.11], [9.67, 7.83, 11.31], [3.74, 7.98, 5.99], [9.47, 0.69, 5.79], [0.62, 0.06, 9.4], [1.01, 4.78, 3.18], [3.38, 6.62, 8.3], [4.76, 10.96, 5.2], [10.53, 1.47, 0.51], [10.55, 9.57, 4.46], [1.69, 10.54, 3.34], [5.24, 5.65, 1.48], [5.65, 0.99, 0.11], [7.57, 7.29, 1.78], [6.93, 7.42, 10.57], [1.55, 2.23, 10.92], [8.02, 1.98, 7.79]]}}, "density": {"method": "The volume that VASP's r²SCAN gave after the learned potential's quench.", "known_error": "Against 31 measured amorphous metals it was 3% high on average, and its root-mean-square error in a change was 9%.", "g_per_cm3": 16.5}}